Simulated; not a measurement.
{"formula": "CuTi2Te4", "space_group": "Fd-3m", "property": "electric field gradients and quadrupole couplings", "method": {"name": "r²SCAN+rVV10", "program": "dft", "known_error": "In our tests on 74 crystals, none a known magnet or with a U, 83 quadrupole couplings lay typically 10% from the measured ones, but small ones can be far off, and in four salts with nearly degenerate d orbitals Fe's Mössbauer splittings were mostly 1.6 to 3 times too large."}, "notes": ["The gradients are for atoms at rest. Vzz is the tensor's principal value of largest size. A coupling is the size of eQVzz/h, for the isotope's tabulated quadrupole moment Q (Stone, IAEA, INDC(NDS)-0833, 2021).", "Spin–orbit coupling is left out, which can move the gradients at and beside Te. In our tests it moved some heavy elements' by next to nothing, and Bi's in Bi₂Se₃ by over half.", "The gradients are those of the magnetic state, whose order, uneven filling of the orbitals or slight distortion can give a site a gradient or an asymmetry that the structure's symmetry forbids. Where it makes a site's atoms differ, the largest is given. An NQR line leaves out the hyperfine field of that order, which would split it.", "The remaining notes are on the crystal's structure and ground state.", "r²SCAN+rVV10 can give a metal moments that are too large, or that the real one lacks, and can choose the wrong order."], "caution": "Some of these results are doubtful; see the notes after them.", "values": {"sites": {"Cu": {"Vzz_1e21_V_per_m2": 0.0}, "Ti": {"Vzz_1e21_V_per_m2": 1.55, "asymmetry": 0.0, "Vzz_axis": "along ⟨111⟩", "isotope": "49Ti", "quadrupole_coupling_size_MHz": 9.27, "highest_NQR_line_MHz": 1.99}, "Te": {"Vzz_1e21_V_per_m2": 1.97, "asymmetry": 0.0}}}, "structure": {"origin_choice": 2, "cell": {"a": 11.306}, "sites": [["Cu", "8a", 0.125, 0.125, 0.125], ["Ti", "16d", 0.5, 0.5, 0.5], ["Te", "32e", 0.2532, 0.2532, 0.2532]], "relaxed_in": "r²SCAN+rVV10", "starting_structure": "a guess, made by putting other elements into another crystal's structure, and relaxing or resizing it with learned potentials"}, "ground_state": {"method": "r²SCAN+rVV10", "program": "dft", "energy_above_hull_meV_per_atom": 41, "magnetic_order": "ferromagnetic"}, "notes_on_the_results": {"notes": ["At Ti, a coarser mesh of k-points changes the gradient by 9%.", "Among the atoms of Ti, Vzz lies along 4 different directions.", "At Te, a coarser mesh of k-points may change the gradient by up to a quarter, or by 0.04 × 10²¹ V/m² where it is small."]}, "run_times": {"this_property": ["r²SCAN+rVV10 single point with electric field gradients, 2 runs (14 atoms, spin-polarised): 50 s (7×7×7 k-mesh) and 62 s (8×8×8 k-mesh) on 16 vCPUs (Intel Xeon)."]}}